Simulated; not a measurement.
{"formula": "Sr2MnUS5", "space_group": "Cmc2_1", "property": "electric field gradients and quadrupole couplings", "method": {"name": "r²SCAN", "program": "dft", "known_error": "In our tests on 74 crystals, none a known magnet or with a U, 83 quadrupole couplings lay typically 10% from the measured ones, but small ones can be far off, and in four salts with nearly degenerate d orbitals Fe's Mössbauer splittings were mostly 1.6 to 3 times too large."}, "notes": ["The gradients are for atoms at rest. Vzz is the tensor's principal value of largest size. A coupling is the size of eQVzz/h, for the isotope's tabulated quadrupole moment Q (Stone, IAEA, INDC(NDS)-0833, 2021). A site's number counts its element's sites in the structure's order.", "Spin–orbit coupling is left out, which can move the gradients at and beside U. In our tests it moved some heavy elements' by next to nothing, and Bi's in Bi₂Se₃ by over half.", "The gradients are those of the magnetic state, whose order, uneven filling of the orbitals or slight distortion can give a site a gradient or an asymmetry that the structure's symmetry forbids. Where it makes a site's atoms differ, the largest is given. An NQR line leaves out the hyperfine field of that order, which would split it.", "The remaining notes are on the crystal's structure and ground state.", "A partly filled 5f shell has several states in r²SCAN, and a calculation can end in one that is up to 0.1 eV per atom above the lowest, with another gap and another ranking of the magnetic orders.", "The ground state's moments on uranium are the spins alone, without the orbital moments that spin–orbit coupling brings. The real moments on uranium, and their order, may be quite different, or they may vanish.", "r²SCAN puts the filled 5f levels of uranium too high and the empty ones too low, so the real gap may be much wider than r²SCAN's.", "With spin–orbit coupling a gap in r²SCAN is usually too narrow, so it needn't be nearer the real one than the gap without.", "r²SCAN can choose the wrong magnetic order, or give one to a crystal that really has none."], "caution": "Some of these results are doubtful; see the notes after them.", "values": {"sites": {"Sr1": {"Vzz_1e21_V_per_m2": 4.52, "asymmetry": 0.86, "isotope": "87Sr", "quadrupole_coupling_size_MHz": 33.3, "highest_NQR_line_MHz": 5.2}, "Sr2": {"Vzz_1e21_V_per_m2": 3.38, "asymmetry": 0.52, "isotope": "87Sr", "quadrupole_coupling_size_MHz": 24.9, "highest_NQR_line_MHz": 4.06}, "Mn": {"Vzz_1e21_V_per_m2": 6.07, "asymmetry": 0.5, "Vzz_axis": "towards a neighbouring S", "isotope": "55Mn", "quadrupole_coupling_size_MHz": 48.4, "highest_NQR_line_MHz": 13.9}, "U": {"Vzz_1e21_V_per_m2": null}, "S1": {"Vzz_1e21_V_per_m2": -2.16, "asymmetry": 0.82, "isotope": "33S", "quadrupole_coupling_size_MHz": 3.63, "highest_NQR_line_MHz": 2.01}, "S2": {"Vzz_1e21_V_per_m2": -0.83, "asymmetry": 0.44, "isotope": "33S", "quadrupole_coupling_size_MHz": 1.4, "highest_NQR_line_MHz": 0.723}, "S3": {"Vzz_1e21_V_per_m2": 2.42, "asymmetry": 0.07, "isotope": "33S", "quadrupole_coupling_size_MHz": 4.07, "highest_NQR_line_MHz": 2.04}, "S4": {"Vzz_1e21_V_per_m2": 1.49, "asymmetry": 0.6, "isotope": "33S", "quadrupole_coupling_size_MHz": 2.5, "highest_NQR_line_MHz": 1.32}, "S5": {"Vzz_1e21_V_per_m2": 1.83, "asymmetry": 0.2, "isotope": "33S", "quadrupole_coupling_size_MHz": 3.07, "highest_NQR_line_MHz": 1.55}}}, "structure": {"cell": {"a": 4.094, "b": 17.14, "c": 12.549}, "sites": [["Sr", "4a", 0, 0.1038, 0], ["Sr", "4a", 0, 0.1248, 0.3642], ["Mn", "4a", 0, 0.4497, 0.2398], ["U", "4a", 0, 0.2084, 0.6608], ["S", "4a", 0, 0.0521, 0.64], ["S", "4a", 0, 0.2859, 0.0156], ["S", "4a", 0, 0.3099, 0.3055], ["S", "4a", 0, 0.362, 0.6781], ["S", "4a", 0, 0.4962, 0.9096]], "relaxed_in": "r²SCAN", "starting_structure": "a calculated one from the Alexandria database"}, "ground_state": {"method": "r²SCAN", "program": "dft", "energy_above_hull_meV_per_atom": 25, "magnetic_order": "antiferromagnetic"}, "notes_on_the_results": {"notes": ["In 10²¹ V/m², Vzz comes out as −6.84 (asymmetry 0.80) at U. That isn't given as a value, since the f shell may be partly filled, and this calculation can't be relied on for which of its orbitals are filled.", "By Löwdin's projections, Mn's d orbitals hold 5.37 electrons, and dxy + dx²−y² − (dxz + dyz)/2 − dz² is +0.07, with z along the axis of Vzz. These counts move charge from anions to cations, so they compare only between sites with like neighbours, and to about 0.03 electron. A positive imbalance makes Vzz more positive, but uneven p orbitals, which aren't counted, often outweigh it.", "Where the asymmetry is near 1, Vzz's sign and axis say little.", "The remaining notes are on the crystal's structure and ground state.", "In its magnetic order, a distortion shifts atoms by up to 0.03 Å, which is averaged out in the structure that is given.", "The ground state's band edges weren't searched for again with spin–orbit coupling, so its gap with that may be too wide."]}, "run_times": {"this_property": ["r²SCAN single point with electric field gradients (36 atoms, 72 k-points, spin-polarised): 43 min on 16 vCPUs (Intel Xeon).", "r²SCAN single point (36 atoms, 72 k-points, spin-polarised): 16 min on 16 vCPUs (Intel Xeon).", "Together these used 16 vCPU-hours."]}}